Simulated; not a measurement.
{"series": "Wet etching by H₂SO₄, with 3 further water molecules: SiF₃ bound to SiH₃ through a bridge", "what_changes": "the bridge", "about": "These values are gathered from the members' own records, and the series may have further members that aren't given here. A pair of members is compared in the methods that have both. The methods disagree on it if two put it in opposite orders, each by more than any stated margin, and it's otherwise too close to tell if one is within that margin. Signs are counted likewise. A percentage is null where the mean size is within the margin. Agreement between methods doesn't show that they're right.", "quantities": [{"quantity": "the free-energy barrier at 25 °C, in kJ/mol, as the largest rise from the separate reactants, their complex or an intermediate", "methods_and_checks": ["Each cluster is a free molecule, whose name gives the bond that breaks after a dash, or as atoms 1 and 2 of its SMILES, and one step's rate isn't a film's etch rate. The functionals' values are def2-TZVPD single points by PySCF 2.15.1, in SMD water unless another continuum is named, on B3LYP-D4's structures, which a learned potential proposed, and with B3LYP-D4's vibrations. Any CCSD(T) is Psi4 1.11's DLPNO, with MP2's correction to the basis limit and ωB97M-V's solvation. The separate reactants are the cluster alone, and the etchant with its waters, each at 1 mol/L but for water, which is pure. Every method's barrier is along the path whose top is the lowest found by ωB97M-V, though it may start from a minimum beside that path, and every method's highest free energy is on that same path, which needn't be the lowest by the other methods. These calculations missed their check against measurements. ωB97M-V's barriers are 13 kJ/mol (17%) off on average for molecules in water, and order 49 of 53 clearly different pairs rightly, but its differences are about as far off as the measured ones are large. Against films' etch rates it's 27 kJ/mol (30%) off for Si, Ge and their compounds, and 44 (54%) too low for metals' oxides. It orders only 24 of 35 clear pairs of films rightly, and wrongly makes nitride faster than silica in dilute HF, and Ge slower than Si in H₂O₂.", "The etchant's parts start together, and the cost of bringing them together from a dilute bath is left out."], "members": [{"member": "SiF₃–OSiH₃", "note": "Associative. Its zero leaves out the coming together of HSO₄⁻ and H₃O⁺ from a dilute bath, whose free energy is +21 kJ/mol by ωB97M-V at 1 mol/L, from three waters round each.", "ωB97M-V": 65.6, "PBE0-D3(BJ)": 68.4, "r²SCAN-D4": 62.9, "LC-ωPBE-D3(BJ)": 69.8, "ωB97M-V in C-PCM": 67.0}, {"member": "SiF₃–NHSiH₃", "note": "Associative. Its zero leaves out the coming together of HSO₄⁻ and H₃O⁺ from a dilute bath, whose free energy is +21 kJ/mol by ωB97M-V at 1 mol/L, from three waters round each. Its record lists a doubt.", "PBE0-D3(BJ)": 49.9, "r²SCAN-D4": 50.3, "LC-ωPBE-D3(BJ)": 62.0, "ωB97M-V in C-PCM": 57.1}, {"member": "SiF₃–N(SiH₃)₂", "note": "Associative. Its zero leaves out the coming together of HSO₄⁻ and H₃O⁺ from a dilute bath, whose free energy is +21 kJ/mol by ωB97M-V at 1 mol/L, from three waters round each.", "ωB97M-V": 51.4, "PBE0-D3(BJ)": 53.7, "r²SCAN-D4": 51.0, "LC-ωPBE-D3(BJ)": 52.4, "ωB97M-V in C-PCM": 50.7}]}, {"quantity": "the path's highest free energy above the separate reactants at 25 °C, in kJ/mol", "methods_and_checks": ["Each cluster is a free molecule, whose name gives the bond that breaks after a dash, or as atoms 1 and 2 of its SMILES, and one step's rate isn't a film's etch rate. The functionals' values are def2-TZVPD single points by PySCF 2.15.1, in SMD water unless another continuum is named, on B3LYP-D4's structures, which a learned potential proposed, and with B3LYP-D4's vibrations. Any CCSD(T) is Psi4 1.11's DLPNO, with MP2's correction to the basis limit and ωB97M-V's solvation. The separate reactants are the cluster alone, and the etchant with its waters, each at 1 mol/L but for water, which is pure. Every method's barrier is along the path whose top is the lowest found by ωB97M-V, though it may start from a minimum beside that path, and every method's highest free energy is on that same path, which needn't be the lowest by the other methods. These calculations missed their check against measurements. ωB97M-V's barriers are 13 kJ/mol (17%) off on average for molecules in water, and order 49 of 53 clearly different pairs rightly, but its differences are about as far off as the measured ones are large. Against films' etch rates it's 27 kJ/mol (30%) off for Si, Ge and their compounds, and 44 (54%) too low for metals' oxides. It orders only 24 of 35 clear pairs of films rightly, and wrongly makes nitride faster than silica in dilute HF, and Ge slower than Si in H₂O₂.", "The etchant's parts start together, and the cost of bringing them together from a dilute bath is left out."], "members": [{"member": "SiF₃–OSiH₃", "ωB97M-V": 65.6, "PBE0-D3(BJ)": 68.4, "r²SCAN-D4": 62.9, "LC-ωPBE-D3(BJ)": 69.8, "ωB97M-V in C-PCM": 67.0}, {"member": "SiF₃–NHSiH₃", "ωB97M-V": 40.6, "PBE0-D3(BJ)": 43.8, "r²SCAN-D4": 40.0, "LC-ωPBE-D3(BJ)": 43.9, "ωB97M-V in C-PCM": 41.2}, {"member": "SiF₃–N(SiH₃)₂", "ωB97M-V": 51.4, "PBE0-D3(BJ)": 53.7, "r²SCAN-D4": 51.0, "LC-ωPBE-D3(BJ)": 52.4, "ωB97M-V in C-PCM": 50.7}], "agreement": {"margin": 4.0, "all methods": {"on_each_member's_sign": {"agree": 3, "disagree": 0}, "on_each_pair's_order": {"agree": 3, "disagree": 0}}, "PBE0-D3(BJ) against ωB97M-V": {"on_each_member's_sign": {"agree": 3, "disagree": 0}, "on_each_pair's_order": {"agree": 3, "disagree": 0}, "mean_difference": 2.77, "mean_absolute_difference_as_percent_of_the_mean_size": 5.3, "mean_absolute_difference_in_changes_between_members_as_percent_of_their_mean_size": 3.6}, "r²SCAN-D4 against ωB97M-V": {"on_each_member's_sign": {"agree": 3, "disagree": 0}, "on_each_pair's_order": {"agree": 3, "disagree": 0}, "mean_difference": -1.23, "mean_absolute_difference_as_percent_of_the_mean_size": 2.3, "mean_absolute_difference_in_changes_between_members_as_percent_of_their_mean_size": 9.2}, "LC-ωPBE-D3(BJ) against ωB97M-V": {"on_each_member's_sign": {"agree": 3, "disagree": 0}, "on_each_pair's_order": {"agree": 3, "disagree": 0}, "mean_difference": 2.83, "mean_absolute_difference_as_percent_of_the_mean_size": 5.4, "mean_absolute_difference_in_changes_between_members_as_percent_of_their_mean_size": 12.8}, "ωB97M-V in C-PCM against ωB97M-V": {"on_each_member's_sign": {"agree": 3, "disagree": 0}, "on_each_pair's_order": {"agree": 3, "disagree": 0}, "mean_difference": 0.433, "mean_absolute_difference_as_percent_of_the_mean_size": 1.7, "mean_absolute_difference_in_changes_between_members_as_percent_of_their_mean_size": 8.4}}}, {"quantity": "the free energy of the whole reaction with the neutral reagent, between separate molecules with no explicit water at 25 °C, in kJ/mol", "methods_and_checks": ["Each cluster is a free molecule, whose name gives the bond that breaks after a dash, or as atoms 1 and 2 of its SMILES, and one step's rate isn't a film's etch rate. The functionals' values are def2-TZVPD single points by PySCF 2.15.1, in SMD water unless another continuum is named, on B3LYP-D4's structures, which a learned potential proposed, and with B3LYP-D4's vibrations. Any CCSD(T) is Psi4 1.11's DLPNO, with MP2's correction to the basis limit and ωB97M-V's solvation. The separate reactants are the cluster alone, and the etchant with its waters, each at 1 mol/L but for water, which is pure.", "Against eight measured equilibria, ωB97M-V's net reactions are 28 kJ/mol (109%) too favourable for the four in which HF replaces a borate's OH, and 6 (47%) off on average for the rest."], "members": [{"member": "SiF₃–OSiH₃", "ωB97M-V": 51.1, "PBE0-D3(BJ)": 51.5, "r²SCAN-D4": 49.2, "LC-ωPBE-D3(BJ)": 52.9, "CCSD(T)": 52.2, "ωB97M-V in C-PCM": 50.3}, {"member": "SiF₃–NHSiH₃", "ωB97M-V": 19.2, "PBE0-D3(BJ)": 21.3, "r²SCAN-D4": 14.8, "LC-ωPBE-D3(BJ)": 22.8, "CCSD(T)": 17.5, "ωB97M-V in C-PCM": 12.2}, {"member": "SiF₃–N(SiH₃)₂", "ωB97M-V": 11.4, "PBE0-D3(BJ)": 13.3, "r²SCAN-D4": 6.9, "LC-ωPBE-D3(BJ)": 15.6, "CCSD(T)": 9.1, "ωB97M-V in C-PCM": 6.0}], "agreement": {"margin": 4.0, "all methods": {"on_each_member's_sign": {"agree": 3, "disagree": 0}, "on_each_pair's_order": {"agree": 3, "disagree": 0}}, "PBE0-D3(BJ) against ωB97M-V": {"on_each_member's_sign": {"agree": 3, "disagree": 0}, "on_each_pair's_order": {"agree": 3, "disagree": 0}, "mean_difference": 1.47, "mean_absolute_difference_as_percent_of_the_mean_size": 5.4, "mean_absolute_difference_in_changes_between_members_as_percent_of_their_mean_size": 4.3}, "r²SCAN-D4 against ωB97M-V": {"on_each_member's_sign": {"agree": 3, "disagree": 0}, "on_each_pair's_order": {"agree": 3, "disagree": 0}, "mean_difference": -3.6, "mean_absolute_difference_as_percent_of_the_mean_size": 13.2, "mean_absolute_difference_in_changes_between_members_as_percent_of_their_mean_size": 6.5}, "LC-ωPBE-D3(BJ) against ωB97M-V": {"on_each_member's_sign": {"agree": 3, "disagree": 0}, "on_each_pair's_order": {"agree": 3, "disagree": 0}, "mean_difference": 3.2, "mean_absolute_difference_as_percent_of_the_mean_size": 11.8, "mean_absolute_difference_in_changes_between_members_as_percent_of_their_mean_size": 6.0}, "CCSD(T) against ωB97M-V": {"on_each_member's_sign": {"agree": 3, "disagree": 0}, "on_each_pair's_order": {"agree": 3, "disagree": 0}, "mean_difference": -0.967, "mean_absolute_difference_as_percent_of_the_mean_size": 6.2, "mean_absolute_difference_in_changes_between_members_as_percent_of_their_mean_size": 8.6}, "ωB97M-V in C-PCM against ωB97M-V": {"on_each_member's_sign": {"agree": 3, "disagree": 0}, "on_each_pair's_order": {"agree": 3, "disagree": 0}, "mean_difference": -4.4, "mean_absolute_difference_as_percent_of_the_mean_size": 16.2, "mean_absolute_difference_in_changes_between_members_as_percent_of_their_mean_size": 15.6}}}]}